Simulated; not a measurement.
{"material": "amorphous Si₈₃Zr₁₇ oxide", "family": "silicate glasses and oxynitrides", "design": {"base": "Si", "second": "Zr", "second_percent": 17, "third": null, "third_percent": 0, "fourth": null, "fourth_percent": 0, "nitrogen": 0}, "nominal_atomic_percent": {"O": 66.67, "Si": 27.67, "Zr": 5.67}, "method": "One cell of this glass, which learned potentials quenched from the melt and DFT then relaxed. One cell's values scatter about the glass's. Springs kept the hot anions from pairing. So fast a quench leaves more disorder than a real glass has, and the composition may really crystallise or unmix. VASP then calculated the cells in r²SCAN+rVV10 at one k-point, without spin. A cell counts as relaxed if no force is over 0.15 eV/Å. A learned potential proposes how the ions follow a strain or a field, and directions in which it slides are pinned. That can leave one cell's modulus a fifth too high. The moduli are Voigt's averages, an upper bound. Neighbours are counted within 1.32 times the cation's usual distance to its three nearest anions, and their means are over the cations. The mean bond length averages each kind of bond's median. The formation energy is from the elements' crystals and molecules, whose runs had their own cutoff and k-meshes, with no correction. The electrons' responses are plain r²SCAN's. The spectrum is of independent electrons on a finer mesh, with the empty bands raised by HSE06's shift. Tauc's line is fitted where α is 30,000 to 200,000 per cm, and no gap is given where it ends well below the cells' lowest transitions. The index is at 633 nm, from ε∞ in a finite field, with that spectrum's dispersion.", "check_against_measurements": {"summary": "Against measurements on dense films and bulk glasses of oxides and oxynitrides, this method's mean error, and its root-mean-square error in a change, were: density 1% low and 5% (45 cases); Young's modulus 18% low and 21% (29 cases); index 1% high and 3% (34 cases); dielectric constant κ 3% low and 37% (76 cases); Tauc gap 13% low and 23% (31 cases, and 1 with no value). Over amorphous materials of all sorts, they were 1% high and 2% for 50 bond lengths, and 1% high and 13% for 53 coordination numbers. No formation energy or thermal conductivity was compared.", "properties": {"density": {"bar": "met", "least_change_taken_as_resolved": "12%"}, "Young's modulus": {"bar": "missed, with an error in a change of 21% (23% among films), against a bar of 11% and 64% for predicting no change", "least_change_taken_as_resolved": "26%"}, "refractive index": {"bar": "missed, with an error in a change of 4.1% among films, against a bar of 3.5% and 19% for predicting no change", "least_change_taken_as_resolved": "7%"}, "dielectric constant κ": {"bar": "missed, with an error in a change of 37% (45% among films), against a bar of 15% and 90% for predicting no change", "least_change_taken_as_resolved": "57%"}, "Tauc gap": {"bar": "missed, with an error in a change of 23%, against a bar of 9% and 39% for predicting no change", "least_change_taken_as_resolved": "26%"}, "mean bond length": {"bar": "missed, with an error in a change of 2.7% among films, against a bar of 2% and 22% for predicting no change", "least_change_taken_as_resolved": "4%"}, "mean coordination number": {"bar": "missed, with an error in a change of 13% (15% among films), against a bar of 10% and 69% for predicting no change", "least_change_taken_as_resolved": "17%"}}}, "atoms_in_the_cell": {"O": 68, "Si": 28, "Zr": 6}, "density_g_per_cm3": 2.83, "youngs_modulus_gpa": 86.372, "mean_coordination": 4.265, "mean_bond_length_angstrom": 1.718, "formation_energy_ev_per_atom": -3.07, "bulk_modulus_gpa": 61.367, "shear_modulus_gpa": 34.128, "failures": [], "structure_from_the_learned_potential": {"cubic_cell_side_angstrom": 11.238, "positions_angstrom": {"O": [[2.459, 6.125, 3.932], [8.144, 2.914, 10.74], [11.045, 2.857, 7.943], [11.14, 6.698, 10.074], [6.709, 7.721, 3.012], [7.621, 10.838, 7.575], [0.188, 7.742, 3.664], [6.513, 1.992, 8.945], [10.077, 1.442, 3.842], [2.706, 10.29, 9.491], [0.394, 5.281, 6.989], [10.044, 0.725, 6.725], [8.799, 5.52, 10.477], [5.913, 8.47, 8.105], [7.565, 2.607, 3.773], [3.42, 10.917, 0.706], [2.405, 9.627, 4.431], [10.361, 10.038, 2.737], [4.241, 10.453, 6.628], [1.282, 7.605, 6.035], [6.905, 7.051, 5.514], [4.06, 7.649, 5.396], [4.009, 2.35, 9.818], [0.514, 0.389, 8.743], [4.201, 0.583, 4.435], [8.108, 0.297, 4.993], [0.43, 2.963, 2.033], [9.2, 3.912, 2.314], [5.364, 10.236, 2.44], [0.512, 9.004, 9.21], [4.471, 1.643, 7.207], [6.63, 9.466, 4.99], [9.43, 4.142, 6.231], [5.18, 9.364, 10.817], [2.537, 2.162, 0.776], [11.198, 9.807, 5.159], [4.972, 0.032, 9.403], [4.955, 5.351, 4.631], [1.678, 9.895, 7.087], [7.84, 2.141, 6.741], [6.763, 4.505, 6.296], [6.642, 4.168, 1.703], [0.074, 5.187, 3.322], [9.457, 7.476, 0.744], [9.253, 1.286, 9.099], [10.838, 5.092, 0.762], [5.376, 6.42, 0.899], [0.304, 0.584, 0.954], [7.442, 0.245, 10.597], [0.47, 3.068, 5.431], [7.44, 9.308, 0.989], [3.51, 8.502, 1.942], [4.262, 4.046, 0.602], [7.536, 5.198, 3.891], [1.756, 0.94, 3.063], [2.93, 5.544, 6.404], [1.473, 6.78, 1.694], [9.955, 9.959, 0.194], [8.102, 4.166, 8.452], [8.254, 8.7, 9.875], [2.191, 0.975, 5.978], [6.315, 4.749, 10.378], [1.162, 9.399, 1.347], [1.943, 6.857, 8.455], [8.986, 8.413, 4.334], [5.26, 1.615, 0.849], [8.05, 0.587, 2.333], [2.297, 7.834, 10.794]], "Si": [[1.057, 6.455, 3.217], [1.626, 6.316, 6.977], [2.147, 8.124, 1.136], [1.286, 1.672, 1.645], [4.028, 2.491, 0.223], [10.742, 4.259, 2.126], [4.954, 1.562, 8.756], [8.774, 8.847, 0.156], [8.022, 3.726, 6.917], [7.845, 1.614, 9.824], [7.827, 4.353, 10.015], [3.782, 0.648, 6.031], [7.383, 8.197, 4.38], [3.612, 6.153, 5.058], [8.342, 0.619, 6.547], [7.707, 3.957, 2.888], [1.437, 9.186, 5.664], [8.486, 1.253, 3.734], [1.358, 10.248, 8.62], [3.952, 10.447, 10.509], [1.162, 7.587, 9.654], [10.573, 1.328, 8.187], [10.437, 8.975, 3.946], [5.646, 4.87, 0.621], [6.509, 5.519, 5.081], [10.976, 3.857, 6.634], [11.064, 10.317, 1.294], [10.065, 6.206, 11.154]], "Zr": [[5.295, 8.866, 6.295], [0.552, 1.218, 4.846], [3.42, 10.646, 2.957], [6.787, 9.805, 9.163], [5.578, 8.273, 1.495], [6.55, 0.113, 1.248]]}}, "structure_relaxed_by_dft": {"cubic_cell_side_angstrom": 11.242, "positions_angstrom": {"O": [[2.46, 6.143, 3.928], [8.158, 2.911, 10.746], [11.039, 2.856, 7.934], [11.144, 6.71, 10.099], [6.7, 7.719, 3.019], [7.62, 10.835, 7.572], [0.182, 7.751, 3.668], [6.523, 1.986, 8.954], [10.084, 1.443, 3.84], [2.717, 10.302, 9.488], [0.389, 5.279, 6.97], [10.047, 0.715, 6.728], [8.799, 5.523, 10.487], [5.901, 8.469, 8.12], [7.559, 2.6, 3.765], [3.432, 10.926, 0.706], [2.405, 9.638, 4.435], [10.376, 10.052, 2.74], [4.23, 10.463, 6.644], [1.278, 7.612, 6.038], [6.912, 7.06, 5.517], [4.055, 7.667, 5.396], [4.015, 2.35, 9.828], [0.524, 0.397, 8.747], [4.212, 0.589, 4.441], [8.117, 0.295, 4.984], [0.441, 2.965, 2.049], [9.21, 3.901, 2.328], [5.371, 10.238, 2.442], [0.517, 9.011, 9.222], [4.478, 1.651, 7.213], [6.618, 9.482, 4.989], [9.427, 4.136, 6.218], [5.194, 9.375, 10.826], [2.544, 2.158, 0.787], [11.202, 9.82, 5.165], [4.979, 0.031, 9.406], [4.958, 5.367, 4.629], [1.674, 9.905, 7.092], [7.842, 2.137, 6.744], [6.763, 4.509, 6.298], [6.658, 4.18, 1.695], [0.077, 5.19, 3.333], [9.449, 7.474, 0.76], [9.262, 1.281, 9.107], [10.838, 5.093, 0.776], [5.389, 6.429, 0.88], [0.298, 0.593, 0.952], [7.447, 0.236, 10.603], [0.465, 3.053, 5.422], [7.439, 9.306, 0.994], [3.508, 8.506, 1.94], [4.264, 4.05, 0.617], [7.54, 5.197, 3.894], [1.757, 0.921, 3.062], [2.929, 5.553, 6.4], [1.464, 6.79, 1.692], [9.953, 9.96, 0.195], [8.113, 4.156, 8.453], [8.26, 8.693, 9.879], [2.191, 0.974, 5.983], [6.318, 4.734, 10.375], [1.157, 9.406, 1.327], [1.931, 6.851, 8.457], [8.981, 8.435, 4.335], [5.269, 1.624, 0.851], [8.07, 0.584, 2.316], [2.308, 7.839, 10.793]], "Si": [[1.053, 6.464, 3.218], [1.618, 6.316, 6.975], [2.147, 8.131, 1.132], [1.289, 1.67, 1.653], [4.029, 2.496, 0.228], [10.751, 4.256, 2.139], [4.961, 1.565, 8.763], [8.773, 8.845, 0.16], [8.022, 3.724, 6.914], [7.854, 1.607, 9.835], [7.837, 4.349, 10.015], [3.786, 0.657, 6.038], [7.379, 8.21, 4.381], [3.612, 6.165, 5.056], [8.344, 0.614, 6.543], [7.712, 3.958, 2.888], [1.439, 9.193, 5.669], [8.492, 1.25, 3.723], [1.362, 10.255, 8.627], [3.96, 10.453, 10.512], [1.163, 7.588, 9.661], [10.578, 1.326, 8.19], [10.437, 8.987, 3.951], [5.652, 4.872, 0.614], [6.514, 5.526, 5.082], [10.975, 3.852, 6.62], [11.066, 10.327, 1.289], [10.065, 6.206, 11.17]], "Zr": [[5.293, 8.88, 6.304], [0.546, 1.194, 4.857], [3.431, 10.658, 2.972], [6.793, 9.8, 9.168], [5.579, 8.276, 1.495], [6.55, 0.114, 1.247]]}}, "run_times": ["melt and quench on the learned potential PET-MAD-S 1.6 (with VASP's single points, to correct its pressure), 6 runs (99 to 102 atoms): 6,848 to 8,548 s each on 4 vCPUs (AMD EPYC).", "r²SCAN+rVV10 relaxation in VASP, 6 runs (99 to 102 atoms): 259 to 1,276 s each on 16 vCPUs (AMD EPYC, Intel Xeon).", "r²SCAN response to a field in VASP, 4 runs (99 to 102 atoms): 1,047 to 2,919 s each on 16 vCPUs (AMD EPYC, Intel Xeon).", "r²SCAN+rVV10 force constants in VASP, 4 runs (99 to 102 atoms): 476 to 983 s each on 16 vCPUs (AMD EPYC, Intel Xeon).", "r²SCAN+rVV10 elastic constants in VASP, 6 runs (99 to 102 atoms): 729 to 1,472 s each on 16 vCPUs (AMD EPYC, Intel Xeon).", "HSE06 levels in VASP, 4 runs (99 to 102 atoms): 172 to 222 s each on 16 vCPUs (AMD EPYC, Intel Xeon).", "r²SCAN optical spectrum in VASP, 4 runs (99 to 102 atoms): 531 to 1,055 s each on 16 vCPUs (AMD EPYC, Intel Xeon).", "r²SCAN response to a field in VASP (again, by damped steps, as the Born charges had missed their sum rule), 2 runs (99 to 102 atoms): 1,620 to 2,427 s each on 16 vCPUs (AMD EPYC, Intel Xeon)."]}